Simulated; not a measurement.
{"formula": "C20H24Br2N8O6S2", "space_group": "P-1", "property": "electric field gradients and quadrupole couplings", "method": {"name": "r²SCAN+rVV10", "program": "dft", "known_error": "In our tests on 74 crystals, 83 quadrupole couplings of various elements lay typically 10% from the measured ones, and within 25% four times in five, though small ones can be far off."}, "notes": ["The gradients are for atoms at rest. Vzz is the tensor's principal value of largest size. A coupling is the size of eQVzz/h, for the isotope's tabulated quadrupole moment Q (Stone, IAEA, INDC(NDS)-0833, 2021). A site's number counts its element's sites in the structure's order.", "Our tests had no ²H, and no ¹⁴N in a molecule. Where water or a CH₃, NH₃ or NH₄ group turns, a measured coupling is an average, and can be far smaller.", "The remaining notes are on the crystal's structure and ground state.", "In a crystal of molecules, the gap in r²SCAN+rVV10 was typically 35 to 45% narrower than by G₀W₀ in our tests."], "structure": {"cell": {"a": 6.195, "b": 7.158, "c": 14.878, "alpha": 90.9, "beta": 101.46, "gamma": 92.41}, "sites": [["C", "2i", 0.0334, 0.2247, 0.2398], ["C", "2i", 0.0656, 0.1566, 0.1565], ["C", "2i", 0.1045, 0.9486, 0.9011], ["C", "2i", 0.1685, 0.8122, 0.734], ["C", "2i", 0.2788, 0.5435, 0.9811], ["C", "2i", 0.3048, 0.9858, 0.8741], ["C", "2i", 0.337, 0.9182, 0.79], ["C", "2i", 0.3751, 0.4768, 0.9108], ["C", "2i", 0.4043, 0.5656, 0.0692], ["C", "2i", 0.4309, 0.7698, 0.4077], ["H", "2i", 0.1078, 0.5793, 0.9661], ["H", "2i", 0.1635, 0.3078, 0.2841], ["H", "2i", 0.1699, 0.9146, 0.4304], ["H", "2i", 0.1735, 0.5768, 0.403], ["H", "2i", 0.2186, 0.1865, 0.1336], ["H", "2i", 0.2674, 0.3251, 0.5985], ["H", "2i", 0.2739, 0.0845, 0.5801], ["H", "2i", 0.2782, 0.4584, 0.8419], ["H", "2i", 0.3848, 0.048, 0.4009], ["H", "2i", 0.4347, 0.0654, 0.9202], ["H", "2i", 0.4308, 0.486, 0.4081], ["H", "2i", 0.4917, 0.9463, 0.7684], ["O", "2i", 0.0764, 0.8459, 0.5585], ["O", "2i", 0.1156, 0.5311, 0.6188], ["O", "2i", 0.4402, 0.7396, 0.6268], ["N", "2i", 0.0908, 0.0185, 0.9885], ["N", "2i", 0.3097, 0.9204, 0.405], ["N", "2i", 0.3392, 0.5995, 0.4112], ["N", "2i", 0.3564, 0.2098, 0.5953], ["S", "2i", 0.203, 0.7251, 0.6261], ["Br", "2i", 0.2722, 0.6593, 0.1647]], "relaxed_in": "r²SCAN+rVV10", "starting_structure": "a measured one from the Crystallography Open Database"}, "values": {"sites": {"C1": {"Vzz_1e21_V_per_m2": 3.06, "asymmetry": 0.19}, "C2": {"Vzz_1e21_V_per_m2": 3.12, "asymmetry": 0.12}, "C3": {"Vzz_1e21_V_per_m2": -2.53, "asymmetry": 0.74}, "C4": {"Vzz_1e21_V_per_m2": -2.2, "asymmetry": 0.65}, "C5": {"Vzz_1e21_V_per_m2": 2.58, "asymmetry": 0.18}, "C6": {"Vzz_1e21_V_per_m2": 3.31, "asymmetry": 0.06}, "C7": {"Vzz_1e21_V_per_m2": 3.05, "asymmetry": 0.18}, "C8": {"Vzz_1e21_V_per_m2": 2.59, "asymmetry": 0.17}, "C9": {"Vzz_1e21_V_per_m2": -3.4, "asymmetry": 0.72}, "C10": {"Vzz_1e21_V_per_m2": 2.82, "asymmetry": 0.01}, "H1": {"Vzz_1e21_V_per_m2": 2.89, "asymmetry": 0.06, "isotope": "2H", "quadrupole_coupling_size_MHz": 0.2, "highest_NQR_line_MHz": 0.153}, "H2": {"Vzz_1e21_V_per_m2": 2.85, "asymmetry": 0.07, "isotope": "2H", "quadrupole_coupling_size_MHz": 0.197, "highest_NQR_line_MHz": 0.151}, "H3": {"Vzz_1e21_V_per_m2": 3.54, "asymmetry": 0.17, "isotope": "2H", "quadrupole_coupling_size_MHz": 0.245, "highest_NQR_line_MHz": 0.194}, "H4": {"Vzz_1e21_V_per_m2": 3.26, "asymmetry": 0.19, "isotope": "2H", "quadrupole_coupling_size_MHz": 0.226, "highest_NQR_line_MHz": 0.18}, "H5": {"Vzz_1e21_V_per_m2": 2.86, "asymmetry": 0.03, "isotope": "2H", "quadrupole_coupling_size_MHz": 0.197, "highest_NQR_line_MHz": 0.149}, "H6": {"Vzz_1e21_V_per_m2": 3.15, "asymmetry": 0.22, "isotope": "2H", "quadrupole_coupling_size_MHz": 0.218, "highest_NQR_line_MHz": 0.175}, "H7": {"Vzz_1e21_V_per_m2": 3.38, "asymmetry": 0.18, "isotope": "2H", "quadrupole_coupling_size_MHz": 0.233, "highest_NQR_line_MHz": 0.186}, "H8": {"Vzz_1e21_V_per_m2": 2.86, "asymmetry": 0.07, "isotope": "2H", "quadrupole_coupling_size_MHz": 0.198, "highest_NQR_line_MHz": 0.151}, "H9": {"Vzz_1e21_V_per_m2": 3.27, "asymmetry": 0.2, "isotope": "2H", "quadrupole_coupling_size_MHz": 0.226, "highest_NQR_line_MHz": 0.18}, "H10": {"Vzz_1e21_V_per_m2": 2.86, "asymmetry": 0.05, "isotope": "2H", "quadrupole_coupling_size_MHz": 0.198, "highest_NQR_line_MHz": 0.151}, "H11": {"Vzz_1e21_V_per_m2": 3.24, "asymmetry": 0.21, "isotope": "2H", "quadrupole_coupling_size_MHz": 0.224, "highest_NQR_line_MHz": 0.18}, "H12": {"Vzz_1e21_V_per_m2": 2.87, "asymmetry": 0.05, "isotope": "2H", "quadrupole_coupling_size_MHz": 0.198, "highest_NQR_line_MHz": 0.151}, "O1": {"Vzz_1e21_V_per_m2": 11.9, "asymmetry": 0.1, "isotope": "17O", "quadrupole_coupling_size_MHz": 7.39, "highest_NQR_line_MHz": 2.21}, "O2": {"Vzz_1e21_V_per_m2": 12.5, "asymmetry": 0.11, "isotope": "17O", "quadrupole_coupling_size_MHz": 7.73, "highest_NQR_line_MHz": 2.31}, "O3": {"Vzz_1e21_V_per_m2": 12.4, "asymmetry": 0.11, "isotope": "17O", "quadrupole_coupling_size_MHz": 7.69, "highest_NQR_line_MHz": 2.3}, "N1": {"Vzz_1e21_V_per_m2": -10.8, "asymmetry": 0.36, "isotope": "14N", "quadrupole_coupling_size_MHz": 5.35, "highest_NQR_line_MHz": 4.49}, "N2": {"Vzz_1e21_V_per_m2": -8.17, "asymmetry": 0.35, "isotope": "14N", "quadrupole_coupling_size_MHz": 4.04, "highest_NQR_line_MHz": 3.39}, "N3": {"Vzz_1e21_V_per_m2": -7.93, "asymmetry": 0.38, "isotope": "14N", "quadrupole_coupling_size_MHz": 3.92, "highest_NQR_line_MHz": 3.32}, "N4": {"Vzz_1e21_V_per_m2": -7.9, "asymmetry": 0.39, "isotope": "14N", "quadrupole_coupling_size_MHz": 3.9, "highest_NQR_line_MHz": 3.31}, "S": {"Vzz_1e21_V_per_m2": -1.15, "asymmetry": 0.5, "isotope": "33S", "quadrupole_coupling_size_MHz": 1.93, "highest_NQR_line_MHz": 1.0}, "Br": {"Vzz_1e21_V_per_m2": 74.8, "asymmetry": 0.09, "Vzz_axis": "towards a neighbouring C", "isotope": "79Br", "quadrupole_coupling_size_MHz": 559, "highest_NQR_line_MHz": 280}}}, "ground_state": {"method": "r²SCAN+rVV10", "program": "dft", "energy_above_hull_meV_per_atom": 221, "magnetic_order": "none"}, "notes_on_the_results": {"notes": ["By Löwdin's projections, Br's p orbital along the axis of Vzz holds 1.20 electrons, and the two across it 1.94 each on average. These counts move charge from anions to cations, so they compare only between sites with like neighbours, and to about 0.03 electron. In our tests such counts followed large changes of a gradient, but not always those of about 10%.", "The remaining notes are on the crystal's structure and ground state.", "Its volume ends 5% smaller than in the measured structure from which it began. The calculation leaves out thermal and zero-point expansion."]}, "run_times": {"this_property": ["r²SCAN+rVV10 single point with electric field gradients (62 atoms, 60 k-points): 41 s on 16 vCPUs (Intel Xeon).", "r²SCAN+rVV10 single point (62 atoms, 60 k-points): 35 s on 16 vCPUs (AMD EPYC).", "Together these used 20 vCPU-minutes."]}}